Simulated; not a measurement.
{"formula": "K3Bi2V3O12", "space_group": "C2/c", "property": "orbital make-up of the electronic states", "method": {"name": "r²SCAN, with Löwdin's projections of the states", "program": "our DFT code", "known_error": "In our tests on 61 crystals, our DFT code and VASP agreed within 0.05 eV on a centre and 1 point on a share nine times in ten, but another choice of orbitals often changes a share by 10 to 60% of itself, and typically moves a centre by 0.1 eV, or by 0.3 for an early metal's d and 0.7 for a metal's p."}, "notes": ["Our DFT code projects the states on free atoms' orbitals, made orthogonal by Löwdin's method, and our own script averages over energy, so counts and shares are approximate.", "A shell's centre is the mean energy of the middle 80% of its filled states, over all its element's atoms, and its marks are the means around their 10% and 90% points. Its count includes its share of the bonds, so a formally empty shell has one too.", "What a shell has below the lowest energy that is counted, as in the 2s bands of N, O and F, is left out, so its count can be short.", "Energies are from the valence-band top, and states are counted down to −12 eV, or −17 for K 3p and Bi 6s. A shell may have gaps between its marks, so its centre is a mean and needn't be a level. Weight in a distant band can pull a mark far out, and the centre too.", "The shares of the highest filled and the lowest empty state are means over any states that are degenerate with them. Those within 0.3 eV can differ, since a flatter band nearby can outweigh that state.", "The rest of the states lies in shells that aren't named, such as most elements' outer s, or in no orbital, as between the atoms. Most metals' empty p shells aren't projected on, so their neighbours' counts and shares take in part of that weight.", "These states are calculated without spin–orbit coupling, which would split Bi 6p.", "The remaining notes are on the crystal's structure and ground state.", "With spin–orbit coupling a gap in r²SCAN is usually too narrow, so it needn't be nearer the real one than the gap without."], "caution": "The crystal's structure or ground state is in some doubt; see the notes after the results.", "values": {"filled_shells": {"K 3p": {"electrons_per_atom": 6.0, "centre_eV": -11.74, "lower_mark_eV": -12.0, "upper_mark_eV": -11.6}, "Bi 6s": {"electrons_per_atom": 1.7, "centre_eV": -7.8, "lower_mark_eV": -9.3, "upper_mark_eV": -0.7}, "Bi 6p": {"electrons_per_atom": 1.2, "centre_eV": -3.86, "lower_mark_eV": -4.7, "upper_mark_eV": -1.5}, "V 3d": {"electrons_per_atom": 3.0, "centre_eV": -3.27, "lower_mark_eV": -4.4, "upper_mark_eV": -2.2}, "O 2p": {"electrons_per_atom": 4.9, "centre_eV": -2.32, "lower_mark_eV": -4.1, "upper_mark_eV": -0.9}}, "shares_within_0.3_eV_of_the_valence_band_top_percent": {"O 2p": 73, "Bi 6s": 15, "Bi 6p": 5, "V 3d": 4, "the rest": 3}, "shares_within_0.3_eV_of_the_conduction_band_bottom_percent": {"V 3d": 65, "O 2p": 18, "Bi 6p": 12, "the rest": 4}, "shares_of_the_highest_filled_state_percent": {"O 2p": 73, "Bi 6s": 15, "Bi 6p": 5, "V 3d": 4, "the rest": 3}, "shares_of_the_lowest_empty_state_percent": {"V 3d": 66, "O 2p": 15, "Bi 6p": 15, "the rest": 4}}, "structure": {"cell": {"a": 13.949, "b": 13.833, "c": 7.123, "beta": 113.09}, "sites": [["K", "4a", 0, 0, 0], ["K", "4e", 0, 0.2258, 0.25], ["K", "4e", 0, 0.4837, 0.25], ["Bi", "8f", 0.2345, 0.3544, 0.154], ["V", "4e", 0, 0.7441, 0.25], ["V", "8f", 0.241, 0.3891, 0.6372], ["O", "8f", 0.0709, 0.3313, 0.9531], ["O", "8f", 0.0746, 0.184, 0.6712], ["O", "8f", 0.1473, 0.0635, 0.3554], ["O", "8f", 0.1652, 0.4804, 0.6581], ["O", "8f", 0.1761, 0.3348, 0.4015], ["O", "8f", 0.2346, 0.1918, 0.156]], "relaxed_in": "r²SCAN", "starting_structure": "a measured one from the Crystallography Open Database"}, "ground_state": {"method": "r²SCAN", "program": "our DFT code", "energy_above_hull_meV_per_atom": 0, "magnetic_order": "none"}, "notes_on_the_results": {"notes": ["The highest energy at which K 3p holds most of the states is −11.51 eV, and the next band begins 2.20 eV above that.", "The remaining notes are on the crystal's structure and ground state.", "The ground state's band edges weren't searched for again with spin–orbit coupling, so its gap with that may be too wide.", "Without spin–orbit coupling, a wide gap in r²SCAN of an oxide of Bi is typically within about 10% of the measured edge of absorption."]}, "run_times": {"this_property": ["Our DFT code, r²SCAN single point with density of states (40 atoms, 36 k-points, 324-point k-mesh for the density of states): 2.0 min on 16 vCPUs (AMD EPYC)."]}}